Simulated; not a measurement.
{"formula": "Ba2InGe2", "space_group": "C2/m", "property": "relaxed structure and formation energy", "method": {"name": "r²SCAN", "program": "dft", "known_error": "On alloys and other crystals with few anions or none in our tests, it missed measured formation enthalpies by 0.05 eV per atom and volumes by 1.5% on average. Its competing phases and elements may have used any of our builds. Put on one zero, their energies agreed within 0.13 meV per atom in nine of ten, but about one magnetic run in fifty ended in another state."}, "notes": ["A learned potential took the relaxation's first steps, and DFT finished it. No distortion of lower symmetry was looked for, except any that an order of spins or orbitals brings, so the crystal may be unstable against one.", "The hull is built from a list of measured and predicted phases of these elements, in the same method. Most of those were relaxed by a learned potential and then loosely by DFT, which in a few left the potential's cell as it was.", "The states at the Fermi level are averaged over about 0.1 eV.", "A label such as Ba1 counts that element's sites, in the structure's order.", "The formation energy is relative to bcc Ba, tetragonal In and diamond Ge.", "Our list of phases has no other structure of this formula, so none was compared."], "structure": {"cell": {"a": 12.838, "b": 4.816, "c": 11.766, "beta": 117.47}, "sites": [["Ba", "4i", 0.1198, 0, 0.4282], ["Ba", "4i", 0.2705, 0, 0.8449], ["In", "4i", 0.4815, 0, 0.2042], ["Ge", "4i", 0.0557, 0, 0.9365], ["Ge", "4i", 0.4048, 0, 0.3899]], "relaxed_in": "r²SCAN", "before_relaxation": {"source": "a calculated one from the Alexandria database", "space_group": "C2/m", "cell": {"a": 12.826, "b": 4.9, "c": 11.812, "beta": 117.2}, "sites": [["Ba", "4i", 0.1158, 0, 0.4234], ["Ba", "4i", 0.2712, 0, 0.8424], ["In", "4i", 0.4748, 0, 0.2009], ["Ge", "4i", 0.0591, 0, 0.9387], ["Ge", "4i", 0.4007, 0, 0.3908]]}}, "values": {"formation_energy_eV_per_atom": -0.604, "energy_above_hull_meV_per_atom": 74, "cohesive_energy_eV_per_atom": 3.45, "band_gap_eV": 0.0, "states_at_fermi_level_per_eV_per_atom": 0.51, "unenhanced_sommerfeld_coefficient_mJ_per_K2_per_mol_of_atoms": 1.2, "density_g_per_cm3": 5.5, "volume_Å3_per_atom": 32.27, "magnetic_order": "none", "dimensions_of_bonding": 3, "is_polar": false, "nearest_neighbours_Å": {"Ge–Ge": 2.5, "In–Ge": 2.78, "Ba–Ge": 3.33}, "neighbours": {"Ba1": "6 Ge at 3.33 to 3.89 Å, 2 In at 3.40 Å and 2 Ba at 3.82 Å", "Ba2": "5 Ge (1 at 3.39, 2 at 3.48 and 2 at 3.57 Å) and 4 In (1 at 3.49, 1 at 3.83 and 2 at 3.86 Å) [2 more Ge at 4.09 Å]", "In": "3 Ge (1 at 2.78 and 2 at 2.83 Å) and 6 Ba at 3.40 to 3.86 Å", "Ge1": "1 Ge at 2.50 Å, 2 In at 2.83 Å and 4 Ba (1 at 3.39, 2 at 3.48 and 1 at 3.82 Å) [2 more Ba at 4.09 Å]", "Ge2": "1 Ge at 2.62 Å, 1 In at 2.78 Å (Ge–Ge–In 106°) and 7 Ba at 3.33 to 3.89 Å"}, "lowest_mixture_of_other_formulas": [{"formula": "Ba3Ge4", "space_group": "P4_2/mnm", "share_of_atoms": 0.7, "formation_energy_eV_per_atom": -0.687, "structure_is_from": "the Materials Project"}, {"formula": "BaIn2", "space_group": "Imma", "share_of_atoms": 0.3, "formation_energy_eV_per_atom": -0.655, "structure_is_from": "the Materials Project"}], "energy_above_that_mixture_meV_per_atom": 74}, "notes_on_the_results": {"notes": ["The Ba₃Ge₄ in the mixture lies 2 meV per atom below a measured form, which is in space group Cmmm (COD 1537183).", "No lower state came from starting with parallel or opposed spins."]}, "run_times": {"relaxation_and_ground_state": ["The learned potential PET-MAD, first guess at the structure, which DFT may not use (10 atoms): 12 s on 4 vCPUs (AMD EPYC).", "r²SCAN single point, 3 runs (10 atoms): from 15 s (108 k-points, light settings) to 23 s (30 k-points, spin-polarised) on 4 vCPUs, summing to 53 s.", "r²SCAN single point, 8 runs: from 9 s (10 atoms, 108 k-points, spin-polarised, light settings) to 17 s (20 atoms, 60 k-points, spin-polarised, light settings) on 16 vCPUs (AMD EPYC), summing to 1.7 min.", "r²SCAN relaxation (10 atoms, 144 k-points, 6 steps): 16 s on 16 vCPUs (AMD EPYC).", "r²SCAN single point with band energies (10 atoms, 144 k-points, bands at 218 k-points): 18 s on 16 vCPUs (AMD EPYC).", "Together these used 41 vCPU-minutes."]}}